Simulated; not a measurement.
{"formula": "MoPt9Al2", "space_group": "P4/mmm", "property": "relaxed structure and formation energy", "method": {"name": "r²SCAN", "program": "our DFT code", "known_error": "On alloys and other crystals with few anions or none in our tests, it missed measured formation enthalpies by 0.05 eV per atom and volumes by 1.5% on average. Its competing phases and elements may have used any of our builds. Put on one zero, their energies agreed within 0.13 meV per atom in nine of ten, but about one magnetic run in fifty ended in another state."}, "notes": ["A learned potential took the relaxation's first steps, and DFT finished it. No distortion of lower symmetry was looked for, except any that an order of spins or orbitals brings, so the crystal may be unstable against one.", "The values with spin–orbit coupling rest on a further run, with no atom moved and the spins started along c. All the others leave it out. In our tests on six compounds, our DFT code and VASP differed by 0.01 eV per atom on average in the coupling's effect on the formation energy.", "The hull is built from a list of measured and predicted phases of these elements, in the same method. Most of those were relaxed by a learned potential and then loosely by DFT, which in a few left the potential's cell as it was.", "In our tests the cohesive energies of 22 transition metals missed by 0.4 eV per atom on average, and a compound carries its elements' errors in proportion.", "The states at the Fermi level are averaged over about 0.1 eV.", "A label such as Pt1 counts that element's sites, in the structure's order.", "The formation energy is relative to bcc Mo, fcc Pt and fcc Al.", "Our list of phases has no other structure of this formula, so none was compared.", "r²SCAN can give a metal moments that are too large, or that the real one lacks, and can choose the wrong order."], "caution": "Some of these results are doubtful; see the notes after them.", "values": {"formation_energy_eV_per_atom": -0.571, "energy_above_hull_meV_per_atom": 26, "cohesive_energy_eV_per_atom": 5.9, "band_gap_eV": 0.0, "states_at_fermi_level_per_eV_per_atom": 0.48, "unenhanced_sommerfeld_coefficient_mJ_per_K2_per_mol_of_atoms": 1.12, "density_g_per_cm3": 17.65, "volume_Å3_per_atom": 14.94, "magnetic_order": "antiferromagnetic", "kind_of_order_is_decided_in_this_method": false, "net_moment_μB_per_formula_unit": 0.0, "formation_energy_with_spin_orbit_eV_per_atom": -0.55, "band_gap_with_spin_orbit_eV": 0.0, "states_at_fermi_level_with_spin_orbit_per_eV_per_atom": 0.43, "dimensions_of_bonding": 3, "is_polar": false, "nearest_neighbours_Å": {"Pt–Al": 2.7, "Mo–Pt": 2.76, "Pt–Pt": 2.76}, "neighbours": {"Mo": "12 Pt (8 at 2.76 and 4 at 2.77 Å) [cuboctahedron]", "Pt1": "8 Pt at 2.76 Å and 4 Mo at 2.77 Å [cuboctahedron]", "Pt2": "4 Al at 2.70 Å and 8 Pt (4 at 2.76 and 4 at 2.77 Å) [cuboctahedron]", "Pt3": "8 Pt (4 at 2.76 and 4 at 2.77 Å) and 4 Al at 2.77 Å [cuboctahedron]", "Pt4": "2 Mo at 2.76 Å, 8 Pt (2 at 2.76 and 6 at 2.77 Å) and 2 Al at 2.83 Å [cuboctahedron]", "Al": "12 Pt (4 at 2.70, 4 at 2.77 and 4 at 2.83 Å) [cuboctahedron]"}, "shortest_distances_of_other_pairs_Å": {"Al–Al": 3.73, "Mo–Mo": 3.91, "Mo–Al": 4.0}, "lowest_mixture_of_other_formulas": [{"formula": "Pt3Al", "space_group": "P4/mbm", "share_of_atoms": 0.667, "formation_energy_eV_per_atom": -0.736, "structure_is_from": "the Materials Project"}, {"formula": "MoPt4", "space_group": "I4/m", "share_of_atoms": 0.208, "formation_energy_eV_per_atom": -0.279, "structure_is_by_analogy": true}, {"formula": "MoPt2", "space_group": "Immm", "share_of_atoms": 0.125, "formation_energy_eV_per_atom": -0.387, "structure_is_from": "the Materials Project"}], "energy_above_that_mixture_meV_per_atom": 26}, "structure": {"cell": {"a": 3.911, "c": 11.723}, "sites": [["Mo", "1a", 0, 0, 0], ["Pt", "1c", 0.5, 0.5, 0], ["Pt", "2e", 0, 0.5, 0.5], ["Pt", "2h", 0.5, 0.5, 0.3333], ["Pt", "4i", 0, 0.5, 0.1659], ["Al", "2g", 0, 0, 0.3408]], "relaxed_in": "r²SCAN", "before_relaxation": {"source": "a calculated one from the Alexandria database", "space_group": "P4/mmm", "cell": {"a": 3.937, "c": 11.825}, "sites": [["Mo", "1a", 0, 0, 0], ["Pt", "1c", 0.5, 0.5, 0], ["Pt", "2e", 0, 0.5, 0.5], ["Pt", "2h", 0.5, 0.5, 0.3332], ["Pt", "4i", 0, 0.5, 0.1653], ["Al", "2g", 0, 0, 0.3412]]}}, "notes_on_the_results": {"notes": ["The magnetic order is undecided, since the lowest states are too close to rank with confidence."]}, "run_times": {"relaxation_and_ground_state": ["The learned potential PET-MAD, first guess at the structure, which DFT may not use (12 atoms): 13 s on 4 vCPUs (Intel Xeon).", "Our DFT code, r²SCAN single point, 3 runs (12 atoms): from 13 s (50 k-points, spin-polarised) to 24 s (256 k-points, spin-polarised, light settings) on 4 vCPUs (AMD EPYC), summing to 51 s.", "Our DFT code, r²SCAN single point, 9 runs (spin-polarised): from 13 s (12 atoms, 486 k-points) to 73 s (24 atoms, 324 k-points) on 16 vCPUs (AMD EPYC), summing to 5.0 min.", "Our DFT code, r²SCAN relaxation (12 atoms, 196 k-points, spin-polarised, 5 steps): 13 s on 16 vCPUs (AMD EPYC).", "Our DFT code, r²SCAN single point with band energies (24 atoms, 324 k-points, bands at 77 k-points, spin-polarised): 83 s on 16 vCPUs (AMD EPYC).", "Our DFT code, r²SCAN single point with density of states (24 atoms, 98 k-points, 784-point k-mesh for the density of states, spin-polarised): 43 s on 16 vCPUs (AMD EPYC).", "Our DFT code, r²SCAN+SOC single point with density of states (24 atoms, 98 k-points, 784-point k-mesh for the density of states): 3.1 min on 16 vCPUs (AMD EPYC).", "Together these used 2.9 vCPU-hours."]}}